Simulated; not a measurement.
{"subject": "Diffusion of Ru along the coincidence interface of Ir(111) with O-terminated α-quartz SiO2(0001)", "series": ["Solutes and the host's own atoms diffusing along the coincidence interface of Ir(111) with O-terminated α-quartz SiO2(0001), in which the moving element changes", "Diffusion of Ru along interfaces of Ir (fcc), in which the liner or cap changes"], "method": "Plane-wave PAW r²SCAN, at a cutoff of 570 eV, with no spin–orbit coupling, zero-point energy, tunnelling or entropy. The periodic cell has 146 sites and one defect, 9.8 Å from its images. Its size is fixed, as are the atoms at its second interface, 12.7 Å away through the Ir and 11.2 Å on the other side. The perfect crystal's cell has 108 sites, and meshes that are about as dense. A learned potential proposed the defect's forms and the hops between them, some of several atoms at once, from 4.5 Å into the Ir, where heights are negative, to 1.0 Å beyond the interface. The guest wasn't tried on the sites of the SiO2 or inside that, where it may lie lower. An optimiser of ours then relaxed on r²SCAN's forces the forms that might be lowest, and the forms and saddles of the lowest routes, aiming at 0.03 eV/Å, on 6 k-points and with a Gaussian smearing of 0.25 eV. Those runs had no spin. It passed by those of the host's hops that the potential, corrected by the case's DFT results, put about 0.3 eV or more under their route's top. For some lesser hop it found only a path that stays under the route's top, and no saddle. Hops in which atoms pass from site to site in a ring round the cell were left out. Each relaxed hop was traced from end to end, in steps that move no atom by more than about 1 Å, so a short one may have no points but its ends and its top. No frequencies were calculated. Each energy is a single point on 31 k-points, with a search for lower electronic states, extrapolated from a smearing of 0.15 eV. There the program solves a few k-points and interpolates to the rest, and the search's trials take a coarser mesh. The other methods are such single points on r²SCAN's deciding structures, on 31 k-points, scaled to their own volume of Ir: PBEsol (510 eV, lengths × 0.9959) and RPBE (510 eV, lengths × 1.011). Lengths, charges and moments are r²SCAN's. A route is a chain of hops that carries Ru on without end, at least partly along the named direction, and its migration barrier is its highest point over that defect's lowest form. A guest and its vacancy or extra atom travel together, within about half the cell's width, so routes on which they part are left out. Each activation energy counts from the lowest state in its own cell, so where the interface binds the mover it can have a higher one than the crystal and still carry more. An activation energy adds the cost of forming that defect from the lowest state of Ru in the same cell, with the host's atoms taken from or given to the perfect crystal.", "known_errors": "In random cases without a gap, a second search, twice as hard and on another potential, changed the easiest direction's value by 0.03 eV on average (2% of the mean value), and by over 0.1 eV in 4 of 32, and the other direction's by 0.02 eV on average (1% of the mean value), and by over 0.1 eV in 3 of 32. In tests, mostly of metals' grain boundaries, a new search in a cell of about twice the area changed the easiest direction's value by 0.15 eV on average (8% of the mean value), and by over 0.1 eV in 7 of 12, and the other direction's by 0.13 eV on average (6% of the mean value), and by over 0.1 eV in 3 of 11. One ordered boundary or interface at 0 K isn't a real one, which is more disordered and has many routes.", "lab_check": "This sort missed its lab check, of activation energies along wires' interfaces. Differences between liners or caps were off by 0.39 eV, or 128% of their measured size. Real liners and caps are often amorphous, and ours are crystals.", "clean_interface": {"method": "r²SCAN", "surface_cells_of_wire_and_partner": [13, 4], "angle_between_their_shortest_lattice_vectors_deg": 13.9, "wire_strain_percent": 0, "partner_principal_strains_percent": [-0.4, -0.4], "wire_thickness_A": 12.7, "partner_thickness_A": 11.1, "wire_atoms_in_a_full_layer": 13, "wire_atoms_added_at_the_interface": 0, "wires_outer_layers": [{"atoms": 13, "spacing_from_the_partners_first_layer_A": 1.86}], "pairs_across_the_interface": {"Ir-O": {"shortest_A": 1.94, "within_2.48_A": {"pairs_per_nm2": 14.4, "mean_A": 2.1}}, "Ir-Si": {"shortest_A": 3.01, "within_3.02_A": {"pairs_per_nm2": 1.2, "mean_A": 3.01}}}, "work_of_parting_one_layer_within_the_wire_J_m2": 5.17, "partner": "Every layer of it has distorted, by 0.25 to 0.74 Å.", "found_by": "learned potentials' searches over translations and the number of the wire's atoms, with the lowest forms relaxed in r²SCAN. The orientation and termination were chosen, and the interface was kept sharp."}, "doubts": ["Some of these results are doubtful; see the notes after them."], "in_the_perfect_crystal": [{"defect": "Ru on a site", "searched": {"PET-MAD": {"starts": 5, "forms": 1}, "r²SCAN": {"forms": 1}}, "forms": [{"form": "A", "Ru": {"neighbours_A": {"Ir": [2.71, 2.71, 2.71, 2.71, 2.71, 2.71, 2.71, 2.71, 2.71, 2.71, 2.71, 2.71]}, "next_atom_beyond_those_A": 3.84, "Voronoi_volume_A3": 14.0, "from_the_nearest_Ir_site_A": 0.0, "Bader_charge_e": 0.38}, "over_the_lowest_form_eV": {"r²SCAN": 0.0}}], "lowest_form_over_the_lowest_state_of_Ru_here_eV": {"r²SCAN": 0.0, "PBEsol": 0.0, "RPBE": 0.0}}, {"defect": "Ru in place of Ir, with one Ir vacancy", "searched": {"PET-MAD": {"starts": 20, "forms": 5, "paths": 9}, "r²SCAN": {"forms": 5, "paths": 2}}, "forms": [{"form": "A", "Ru": {"neighbours_A": {"Ir": [2.7, 2.7, 2.7, 2.7, 2.71, 2.71, 2.72, 2.72, 2.72, 2.72, 2.73, 2.73]}, "next_atom_beyond_those_A": 3.83, "Voronoi_volume_A3": 14.1, "from_the_nearest_Ir_site_A": 0.02, "Bader_charge_e": 0.4}, "emptiest_Ir_site_before_it_was_emptied": {"neighbours_A": {"Ir": [2.72, 2.72, 2.72, 2.72, 2.72, 2.72, 2.72, 2.72, 2.72, 2.72, 2.72, 2.72]}, "next_atom_beyond_those_A": 3.84, "Voronoi_volume_A3": 14.2}, "nearest_atom_to_that_site_now_A": 2.68, "Ru_to_that_A": 5.42, "over_the_lowest_form_eV": {"r²SCAN": 0.0}}, {"form": "B", "Ru": {"neighbours_A": {"Ir": [2.71, 2.71, 2.71, 2.71, 2.71, 2.71, 2.71, 2.71, 2.71, 2.71, 2.73, 2.73]}, "next_atom_beyond_those_A": 3.84, "Voronoi_volume_A3": 14.1, "from_the_nearest_Ir_site_A": 0.0, "Bader_charge_e": 0.38}, "emptiest_Ir_site_before_it_was_emptied": {"neighbours_A": {"Ir": [2.72, 2.72, 2.72, 2.72, 2.72, 2.72, 2.72, 2.72, 2.72, 2.72, 2.72, 2.72]}, "next_atom_beyond_those_A": 3.84, "Voronoi_volume_A3": 14.2}, "nearest_atom_to_that_site_now_A": 2.68, "Ru_to_that_A": 6.08, "over_the_lowest_form_eV": {"r²SCAN": 0.03}}, {"form": "C", "Ru": {"neighbours_A": {"Ir": [2.67, 2.68, 2.68, 2.68, 2.69, 2.69, 2.7, 2.72, 2.72, 2.72, 2.72]}, "next_atom_beyond_those_A": 3.8, "Voronoi_volume_A3": 14.9, "from_the_nearest_Ir_site_A": 0.02, "Bader_charge_e": 0.39}, "emptiest_Ir_site_before_it_was_emptied": {"neighbours_A": {"Ir": [2.72, 2.72, 2.72, 2.72, 2.72, 2.72, 2.72, 2.72, 2.72, 2.72, 2.72, 2.72]}, "next_atom_beyond_those_A": 3.84, "Voronoi_volume_A3": 14.2}, "nearest_atom_to_that_site_now_A": 2.67, "Ru_to_that_A": 2.7, "over_the_lowest_form_eV": {"r²SCAN": 0.14}}], "lowest_form_over_the_lowest_state_of_Ru_here_eV": {"r²SCAN": 1.66, "PBEsol": 1.9, "RPBE": 1.57}, "main_hops": [{"hop": 1, "between_forms": ["C", "C"], "atoms_that_move_A": [["Ru", 2.68]], "Ru_at_the_top": {"neighbours_A": {"Ir": [2.47, 2.47, 2.47, 2.47, 2.92, 2.92, 2.93, 2.93]}, "next_atom_beyond_those_A": 3.58, "Voronoi_volume_A3": 17.6, "Bader_charge_e": 0.53, "moment_muB": 1.6}, "top_over_its_two_ends_eV": {"r²SCAN": [2.61, 2.61]}, "top_over_the_lowest_form_eV": {"r²SCAN": 2.76}}], "lowest_route_in_any_direction": {"hops_in_a_repeat": 4, "repeat_A": 2.72, "highest_hop": 1, "migration_barrier_eV": {"r²SCAN": 2.76, "PBEsol": 3.0, "RPBE": 2.68}}}, {"defect": "Ru as an interstitial, or on a site beside an interstitial Ir atom", "not_calculated": "The learned potential put this defect's forms, and any routes that it found, over 1 eV above another's."}], "at_the_interface": [{"defect": "Ru on a site", "searched": {"PET-MAD": {"starts": 42, "forms": 26}, "r²SCAN": {"forms": 2}}, "forms": [{"form": "A", "Ru": {"height_A": -0.64, "neighbours_A": {"O": [2.09, 2.12]}, "next_atom_beyond_those_A": 2.64, "Voronoi_volume_A3": 13.5, "from_the_nearest_Ir_site_A": 0.04, "Bader_charge_e": 0.72}, "over_the_lowest_form_eV": {"r²SCAN": 0.0}}], "lowest_form_over_the_lowest_state_of_Ru_here_eV": {"r²SCAN": 0.0, "PBEsol": 0.0, "RPBE": 0.0}}, {"defect": "Ru in place of Ir, with one Ir vacancy", "searched": {"PET-MAD": {"starts": 292, "forms": 269, "paths": 336}, "r²SCAN": {"forms": 35, "paths": 12, "further_tops_looked_at": 10}}, "forms": [{"form": "A", "Ru": {"height_A": -0.77, "neighbours_A": {"O": [2.1, 2.12]}, "next_atom_beyond_those_A": 2.62, "Voronoi_volume_A3": 13.6, "from_the_nearest_Ir_site_A": 0.12, "Bader_charge_e": 0.72}, "emptiest_Ir_site_before_it_was_emptied": {"height_A": -1.0, "neighbours_A": {"O": [2.06]}, "next_atom_beyond_those_A": 2.62, "Voronoi_volume_A3": 13.9}, "nearest_atom_to_that_site_now_A": 2.05, "Ru_to_that_A": 2.86, "over_the_lowest_form_eV": {"r²SCAN": 0.0}}, {"form": "B", "Ru": {"height_A": -0.84, "neighbours_A": {"O": [2.12, 2.29], "Ir": [2.67, 2.67, 2.7, 2.72, 2.73, 2.77, 2.77, 2.79]}, "next_atom_beyond_those_A": 3.25, "Voronoi_volume_A3": 14.0, "from_the_nearest_Ir_site_A": 0.17, "Bader_charge_e": 0.66}, "emptiest_Ir_site_before_it_was_emptied": {"height_A": -1.0, "neighbours_A": {"O": [2.06]}, "next_atom_beyond_those_A": 2.62, "Voronoi_volume_A3": 13.9}, "nearest_atom_to_that_site_now_A": 1.89, "Ru_to_that_A": 2.62, "over_the_lowest_form_eV": {"r²SCAN": 0.07}}, {"form": "C", "Ru": {"height_A": -0.97, "neighbours_A": {"O": [2.2], "Ir": [2.61, 2.62, 2.66, 2.66, 2.68, 2.72, 2.74, 2.74]}, "next_atom_beyond_those_A": 3.09, "Voronoi_volume_A3": 15.0, "from_the_nearest_Ir_site_A": 0.16, "Bader_charge_e": 0.54}, "emptiest_Ir_site_before_it_was_emptied": {"height_A": -0.98, "neighbours_A": {"O": [2.3, 2.79], "Ir": [2.63, 2.64, 2.66, 2.68, 2.72, 2.72, 2.72, 2.74, 2.76]}, "next_atom_beyond_those_A": 3.38, "Voronoi_volume_A3": 14.3}, "nearest_atom_to_that_site_now_A": 2.27, "Ru_to_that_A": 2.59, "host_atoms_well_off_their_sites": 5, "over_the_lowest_form_eV": {"r²SCAN": 0.08}}, {"form": "D", "Ru": {"height_A": -0.96, "neighbours_A": {"O": [2.04]}, "next_atom_beyond_those_A": 2.62, "Voronoi_volume_A3": 14.5, "from_the_nearest_Ir_site_A": 0.03, "Bader_charge_e": 0.6, "moment_muB": 0.58}, "emptiest_Ir_site_before_it_was_emptied": {"height_A": -1.0, "neighbours_A": {"O": [2.06]}, "next_atom_beyond_those_A": 2.62, "Voronoi_volume_A3": 13.9}, "nearest_atom_to_that_site_now_A": 2.07, "Ru_to_that_A": 2.77, "over_the_lowest_form_eV": {"r²SCAN": 0.24}}, {"form": "E", "Ru": {"height_A": -0.97, "neighbours_A": {"O": [2.08]}, "next_atom_beyond_those_A": 2.6, "Voronoi_volume_A3": 14.6, "from_the_nearest_Ir_site_A": 0.09, "Bader_charge_e": 0.6, "moment_muB": 0.63}, "emptiest_Ir_site_before_it_was_emptied": {"height_A": -0.97, "neighbours_A": {"O": [2.09]}, "next_atom_beyond_those_A": 2.63, "Voronoi_volume_A3": 14.1}, "nearest_atom_to_that_site_now_A": 2.15, "Ru_to_that_A": 2.56, "host_atoms_well_off_their_sites": 1, "over_the_lowest_form_eV": {"r²SCAN": 0.47}}, {"form": "F", "Ru": {"height_A": -0.96, "neighbours_A": {"O": [2.09, 2.13]}, "next_atom_beyond_those_A": 2.64, "Voronoi_volume_A3": 13.3, "from_the_nearest_Ir_site_A": 0.05, "Bader_charge_e": 0.66}, "emptiest_Ir_site_before_it_was_emptied": {"height_A": -0.95, "neighbours_A": {"O": [2.15]}, "next_atom_beyond_those_A": 2.64, "Voronoi_volume_A3": 14.3}, "nearest_atom_to_that_site_now_A": 2.06, "Ru_to_that_A": 2.75, "host_atoms_well_off_their_sites": 1, "over_the_lowest_form_eV": {"r²SCAN": 0.56}}, {"form": "G", "Ru": {"height_A": -1.01, "neighbours_A": {"O": [2.19, 2.77], "Ir": [2.59, 2.6, 2.6, 2.66, 2.69, 2.71, 2.74, 2.75, 2.81]}, "next_atom_beyond_those_A": 3.38, "Voronoi_volume_A3": 13.9, "from_the_nearest_Ir_site_A": 0.06, "Bader_charge_e": 0.56}, "emptiest_Ir_site_before_it_was_emptied": {"height_A": -3.11, "neighbours_A": {"Ir": [2.65, 2.66, 2.69, 2.71, 2.71, 2.71, 2.73, 2.74, 2.75, 2.75, 2.75, 2.87]}, "next_atom_beyond_those_A": 3.76, "Voronoi_volume_A3": 14.3}, "nearest_atom_to_that_site_now_A": 2.49, "Ru_to_that_A": 3.72, "over_the_lowest_form_eV": {"r²SCAN": 1.22}}], "lowest_form_over_the_lowest_state_of_Ru_here_eV": {"r²SCAN": 0.41, "PBEsol": 0.48, "RPBE": 0.25}, "main_hops": [{"hop": 1, "between_forms": ["one that isn't listed", "one that isn't listed"], "atoms_that_move_A": [["Ru", 2.57]], "Ru_at_the_top": {"height_A": -0.94, "neighbours_A": {"O": [1.93]}, "next_atom_beyond_those_A": 2.41, "Voronoi_volume_A3": 16.6, "Bader_charge_e": 0.79, "moment_muB": 1.76}, "top_over_the_lowest_form_eV": {"r²SCAN": 2.39}}, {"hop": 2, "between_forms": ["F", "D"], "atoms_that_move_A": [["Ru", 2.75]], "Ru_at_the_top": {"height_A": -1.19, "neighbours_A": {"O": [2.01]}, "next_atom_beyond_those_A": 2.42, "Voronoi_volume_A3": 15.9, "Bader_charge_e": 0.64, "moment_muB": 1.21}, "top_over_its_two_ends_eV": {"r²SCAN": [1.98, 2.3]}, "top_over_the_lowest_form_eV": {"r²SCAN": 2.54}}, {"hop": 3, "between_forms": ["one that isn't listed", "one that isn't listed"], "atoms_that_move_A": [["Ir", 2.55]], "Ir_at_the_top": {"height_A": -0.84, "neighbours_A": {"O": [1.99], "Ir": [2.37, 2.52], "Ru": [2.5]}, "next_atom_beyond_those_A": 2.91, "Voronoi_volume_A3": 17.6, "Bader_charge_e": 0.33}, "top_over_the_lowest_form_eV": {"r²SCAN": 2.58}}, {"hop": 4, "between_forms": ["E", "G"], "atoms_that_move_A": [["Ir", 2.63], ["O", 0.83]], "Ir_at_the_top": {"height_A": -1.76, "neighbours_A": {"Ir": [2.46, 2.5, 2.55, 2.59, 2.62, 2.82], "Ru": [2.9], "O": [3.07]}, "next_atom_beyond_those_A": 3.31, "Voronoi_volume_A3": 18.0, "Bader_charge_e": 0.06, "moment_muB": -0.03}, "top_over_its_two_ends_eV": {"r²SCAN": [2.17, 1.41]}, "top_over_the_lowest_form_eV": {"r²SCAN": 2.63}}], "lowest_route_along_[-101]": {"highest_hop": 4, "migration_barrier_eV": {"r²SCAN": 2.63, "PBEsol": 2.82, "RPBE": 2.5}}, "lowest_route_along_[1-21]": {"highest_hop": 4, "migration_barrier_eV": {"r²SCAN": 2.63, "PBEsol": 2.82, "RPBE": 2.5}}}, {"defect": "Ru as an interstitial, or on a site beside an interstitial Ir atom", "searched": {"PET-MAD": {"starts": 319, "forms": 150, "paths": 468}, "r²SCAN": {"forms": 35, "paths": 32, "further_tops_looked_at": 48}}, "forms": [{"form": "A", "Ru": {"height_A": 0.89, "neighbours_A": {"O": [1.9, 2.0, 2.25], "Ir": [2.34, 2.42]}, "next_atom_beyond_those_A": 2.77, "Voronoi_volume_A3": 12.1, "from_the_nearest_Ir_site_A": 2.17, "Bader_charge_e": 1.0}, "host_atoms_well_off_their_sites": 1, "over_the_lowest_form_eV": {"r²SCAN": 0.0}}, {"form": "B", "Ru": {"height_A": 0.87, "neighbours_A": {"O": [1.98, 2.01]}, "next_atom_beyond_those_A": 2.23, "Voronoi_volume_A3": 11.7, "from_the_nearest_Ir_site_A": 2.14, "Bader_charge_e": 0.96}, "host_atoms_well_off_their_sites": 1, "over_the_lowest_form_eV": {"r²SCAN": 0.03}}, {"form": "C", "Ru": {"height_A": 0.93, "neighbours_A": {"O": [1.87, 2.02, 2.29], "Ir": [2.34, 2.45]}, "next_atom_beyond_those_A": 2.8, "Voronoi_volume_A3": 12.6, "from_the_nearest_Ir_site_A": 2.2, "Bader_charge_e": 0.99}, "host_atoms_well_off_their_sites": 2, "over_the_lowest_form_eV": {"r²SCAN": 0.03}}, {"form": "D", "Ru": {"height_A": 1.13, "neighbours_A": {"O": [1.91, 2.04, 2.07, 2.13]}, "next_atom_beyond_those_A": 2.4, "Voronoi_volume_A3": 11.4, "from_the_nearest_Ir_site_A": 2.43, "Bader_charge_e": 1.11, "moment_muB": 0.32}, "host_atoms_well_off_their_sites": 1, "over_the_lowest_form_eV": {"r²SCAN": 0.77}}, {"form": "E", "Ru": {"height_A": 1.0, "neighbours_A": {"O": [1.83, 1.99]}, "next_atom_beyond_those_A": 2.4, "Voronoi_volume_A3": 13.8, "from_the_nearest_Ir_site_A": 2.33, "Bader_charge_e": 1.0, "moment_muB": 0.97}, "host_atoms_well_off_their_sites": 3, "over_the_lowest_form_eV": {"r²SCAN": 1.83}}], "lowest_form_over_the_lowest_state_of_Ru_here_eV": {"r²SCAN": 0.75, "PBEsol": 1.09, "RPBE": 0.97}, "main_hops": [{"hop": 1, "between_forms": ["E", "D"], "atoms_that_move_A": [["Ru", 1.71], ["O", 1.03], ["O", 0.98], ["O", 0.83]], "Ru_at_the_top": {"height_A": 0.98, "neighbours_A": {"O": [1.83, 1.96]}, "next_atom_beyond_those_A": 2.38, "Voronoi_volume_A3": 13.8, "Bader_charge_e": 1.02, "moment_muB": 1.13}, "top_over_its_two_ends_eV": {"r²SCAN": [0.05, 1.1]}, "top_over_the_lowest_form_eV": {"r²SCAN": 1.87}}], "lowest_route_along_[-101]": {"highest_hop": 1, "migration_barrier_eV": {"r²SCAN": 1.87, "PBEsol": 1.89, "RPBE": 1.84}}, "lowest_route_along_[1-21]": {"highest_hop": 1, "migration_barrier_eV": {"r²SCAN": 1.87, "PBEsol": 1.89, "RPBE": 1.84}}}], "result": {"in the perfect crystal": {"carried_in_r²SCAN_by": "Ru in place of Ir, with one Ir vacancy", "activation_energy_eV": {"r²SCAN": 4.42, "PBEsol": 4.9, "RPBE": 4.26}}, "along [-101]": {"carried_in_r²SCAN_by": "Ru as an interstitial, or on a site beside an interstitial Ir atom", "activation_energy_eV": {"r²SCAN": 2.62, "PBEsol": 2.98, "RPBE": 2.75}}, "along [1-21]": {"carried_in_r²SCAN_by": "Ru as an interstitial, or on a site beside an interstitial Ir atom", "activation_energy_eV": {"r²SCAN": 2.62, "PBEsol": 2.98, "RPBE": 2.75}}, "segregation_energy_eV_negative_if_bound": {"r²SCAN": -0.39, "PBEsol": -0.35, "RPBE": -0.36}, "easiest_top_over_the_lowest_state_in_the_perfect_crystal_eV": {"r²SCAN": 2.23, "PBEsol": 2.63, "RPBE": 2.39}, "easiest_direction_less_the_perfect_crystal_eV": {"r²SCAN": -1.8, "PBEsol": -1.92, "RPBE": -1.5}, "agreement": "The methods agree on the sign. In r²SCAN, PBEsol and RPBE the activation energy is lower along the interface. They span 0.42 eV, or 22% of the largest.", "with_the_segregation_energy_counted": {"about": "That difference plus the segregation energy is the change in the activation energy of the flux of Ru, while it's dilute and in equilibrium with the perfect crystal. A strongly bound one soon fills its sites, and then gains less.", "easiest_direction_less_the_perfect_crystal_eV": {"r²SCAN": -2.19, "PBEsol": -2.28, "RPBE": -1.86}, "agreement": "The methods agree on the sign. In r²SCAN, PBEsol and RPBE that flux has a lower activation energy along the interface. They span 0.42 eV, or 18% of the largest."}, "log10_rates": {"about": "The common logarithm of (kT/h) exp(−E/kT), per second, with that activation energy as E. The prefactor is assumed, and entropies and correlation are left out, so it may be off by a few powers of ten.", "at_100_C": {"easiest direction": {"r²SCAN": -22.5, "PBEsol": -27.4, "RPBE": -24.3, "spread": 4.9}, "perfect crystal": {"r²SCAN": -46.8, "PBEsol": -53.3, "RPBE": -44.6, "spread": 8.7}}, "at_400_C": {"easiest direction": {"r²SCAN": -6.5, "PBEsol": -9.2, "RPBE": -7.4, "spread": 2.7}, "perfect crystal": {"r²SCAN": -19.9, "PBEsol": -23.5, "RPBE": -18.7, "spread": 4.8}}}}, "structures": {"of": "Ru as an interstitial, or on a site beside an interstitial Ir atom, at the interface, relaxed in r²SCAN", "cell_A": [[9.5154, 2.3545, 0.0], [-6.7967, 7.0634, 0.0], [0.8996, 0.0481, 23.8872]], "interface_at_z_A": 11.94, "symbols": "Si Si Si Si O O O O O O O O Ir Ir Ir Ir Ir Ir Ir Ir Ir Ir Ir Ir Ir O O O O O O O O Si Si Si Si O O O O O O O O Si Si Si Si O O O O O O O O Si Si Si Si O O O O O O O O Si Si Si Si O O O O O O O O Ir Ir Ir Ir Ir Ir Ir Ir Ir Ir Ir Ir Ir Ir Ir Ir Ir Ir Ir Ir Ir Ir Ir Ir Ir Ir Ir Ir Ir Ir Ir Ir Ir Ir Ir Ir Ir Ir Ir Ir Ir Ir Ir Ir Ir Ir Ir Ir Ir Ir Ir Ir Ir Ir Ir Ir Ir Ir Ir Ir Ir Ir Ir Ir Ir Ru", "lowest_form_A": [[6.92, 3.02, 21.11], [3.66, 5.94, 20.97], [1.98, 1.24, 21.06], [-1.11, 5.53, 21.12], [6.95, 1.86, 22.28], [3.87, 4.54, 21.79], [-5.1, 6.9, 21.82], [-1.07, 4.18, 21.99], [-1.36, 6.79, 22.16], [1.69, 2.42, 22.22], [2.85, 6.95, 21.95], [6.92, 4.42, 21.89], [-5.23, 6.78, 23.82], [-0.68, 2.0, 0.01], [-2.09, 4.31, 0.05], [-2.53, 6.75, 23.87], [1.99, 2.03, 0.01], [0.62, 4.4, 0.06], [-0.79, 6.67, 0.04], [4.71, 2.02, 0.02], [4.2, 4.46, 23.78], [2.86, 6.81, 23.87], [7.37, 2.01, 0.01], [6.94, 4.45, 23.86], [4.71, 6.74, 0.04], [-2.14, 7.53, 13.05], [1.87, 5.11, 12.96], [0.39, 0.14, 12.63], [6.5, 5.27, 13.7], [0.68, 7.48, 13.02], [3.67, 2.94, 13.14], [5.51, 7.69, 12.91], [-0.35, 2.67, 12.84], [0.95, 6.11, 13.83], [4.46, 1.73, 13.99], [5.73, 6.67, 14.12], [-0.01, 1.34, 13.7], [5.77, 2.63, 14.45], [1.75, 6.44, 15.2], [1.31, 1.68, 14.54], [-2.91, 5.07, 15.24], [-0.42, 5.35, 14.29], [3.73, 1.36, 15.37], [4.32, 6.13, 14.7], [8.35, 3.13, 14.69], [6.98, 2.92, 15.52], [3.17, 5.98, 15.82], [2.18, 1.23, 15.81], [-1.34, 5.18, 15.61], [6.98, 1.65, 16.48], [3.09, 4.45, 16.34], [-4.96, 6.78, 16.2], [-1.04, 3.81, 16.42], [-1.16, 6.44, 16.58], [1.87, 2.21, 17.04], [3.5, 6.93, 17.08], [6.68, 4.23, 16.42], [-0.5, 7.61, 17.45], [2.45, 3.62, 17.58], [3.96, 8.4, 17.51], [7.49, 5.28, 17.35], [-1.69, 8.2, 18.36], [1.24, 4.44, 18.25], [2.72, 9.26, 18.06], [6.4, 6.15, 18.16], [0.72, 7.04, 18.33], [3.61, 3.3, 18.65], [-4.43, 5.97, 18.67], [-1.1, 2.18, 18.42], [1.26, 5.78, 19.16], [4.44, 2.15, 19.42], [-3.54, 4.81, 19.35], [9.18, 3.33, 19.13], [5.63, 2.88, 20.19], [2.79, 5.93, 19.61], [0.99, 1.55, 19.83], [-2.22, 5.5, 19.96], [0.34, 5.67, 20.47], [3.48, 1.38, 20.48], [5.14, 6.45, 20.53], [8.24, 2.69, 20.26], [-4.82, 5.97, 2.13], [0.62, 1.24, 2.19], [-0.74, 3.59, 2.2], [-2.12, 5.93, 2.2], [3.33, 1.25, 2.13], [1.99, 3.6, 2.18], [0.61, 5.97, 2.12], [-0.75, 8.31, 2.22], [4.68, 3.61, 2.11], [3.32, 5.96, 2.15], [1.98, 8.32, 2.11], [7.41, 3.61, 2.12], [6.03, 5.94, 2.17], [-3.48, 5.18, 4.38], [-4.85, 7.51, 4.37], [0.61, 2.8, 4.39], [-0.76, 5.16, 4.37], [-2.12, 7.52, 4.4], [3.32, 2.8, 4.36], [1.96, 5.16, 4.37], [0.6, 7.51, 4.36], [6.03, 2.8, 4.38], [4.67, 5.15, 4.38], [3.31, 7.51, 4.38], [8.76, 2.81, 4.36], [-2.13, 2.8, 4.36], [-2.13, 4.37, 6.6], [-3.49, 6.73, 6.62], [1.95, 2.02, 6.61], [0.58, 4.38, 6.6], [-0.78, 6.73, 6.58], [4.66, 2.03, 6.6], [3.31, 4.38, 6.6], [1.92, 6.74, 6.57], [7.37, 2.03, 6.6], [6.01, 4.38, 6.58], [4.67, 6.74, 6.6], [-6.21, 6.73, 6.58], [-0.77, 2.03, 6.6], [-0.79, 3.6, 8.78], [-2.16, 5.96, 8.83], [3.28, 1.23, 8.88], [1.93, 3.58, 8.87], [0.56, 5.95, 8.81], [-0.8, 8.29, 8.85], [4.64, 3.58, 8.78], [3.23, 5.93, 8.78], [1.9, 8.29, 8.77], [7.37, 3.58, 8.8], [6.01, 5.96, 8.81], [-4.87, 5.95, 8.78], [0.58, 1.25, 8.77], [0.51, 2.83, 10.98], [-0.83, 5.16, 10.94], [-2.14, 7.52, 11.04], [3.28, 2.8, 11.06], [1.91, 5.16, 11.0], [0.56, 7.51, 11.03], [6.1, 2.8, 10.98], [4.62, 5.27, 10.92], [3.27, 7.48, 10.89], [8.74, 2.77, 10.91], [-2.17, 2.83, 10.98], [-3.54, 5.19, 10.99], [1.87, 0.48, 10.98], [5.26, 4.11, 12.84]], "top_of_the_easiest_route_A": [[6.92, 3.02, 21.11], [3.66, 5.94, 20.97], [1.98, 1.24, 21.06], [-1.11, 5.53, 21.12], [6.95, 1.86, 22.28], [3.87, 4.54, 21.79], [-5.1, 6.9, 21.82], [-1.07, 4.18, 21.99], [-1.36, 6.79, 22.16], [1.69, 2.42, 22.22], [2.85, 6.95, 21.95], [6.92, 4.42, 21.89], [-5.23, 6.78, 23.82], [-0.68, 2.0, 0.01], [-2.09, 4.31, 0.05], [-2.53, 6.75, 23.87], [1.99, 2.03, 0.01], [0.62, 4.4, 0.06], [-0.79, 6.67, 0.04], [4.71, 2.02, 0.02], [4.2, 4.46, 23.78], [2.86, 6.81, 23.87], [7.37, 2.01, 0.01], [6.94, 4.45, 23.86], [4.71, 6.74, 0.04], [-2.13, 7.63, 12.99], [1.7, 5.22, 13.0], [-0.09, 0.49, 12.91], [5.24, 5.24, 12.97], [0.37, 7.41, 14.04], [3.28, 2.85, 12.92], [4.81, 7.8, 12.68], [-1.44, 2.78, 13.09], [0.74, 5.82, 14.13], [4.14, 1.85, 13.84], [5.1, 6.62, 13.8], [-0.68, 1.68, 13.95], [5.3, 2.7, 14.59], [1.44, 5.73, 15.59], [0.62, 2.02, 14.83], [-3.23, 4.82, 14.75], [-0.68, 5.08, 14.22], [3.19, 1.26, 14.99], [3.81, 6.38, 14.73], [7.86, 3.03, 14.82], [6.48, 2.8, 15.67], [3.0, 5.85, 16.0], [1.78, 1.29, 15.72], [-1.76, 4.98, 15.42], [6.6, 1.45, 16.5], [3.33, 4.37, 16.55], [-5.35, 6.82, 16.1], [-1.47, 3.62, 16.25], [-1.59, 6.22, 16.46], [1.9, 2.15, 17.07], [3.26, 6.93, 17.15], [6.36, 4.03, 16.69], [-0.81, 7.32, 17.39], [2.52, 3.51, 17.67], [3.81, 8.4, 17.48], [7.27, 5.16, 17.41], [-1.9, 7.94, 18.4], [1.27, 4.32, 18.3], [2.61, 9.24, 18.14], [6.28, 6.1, 18.23], [0.47, 6.76, 18.2], [3.6, 3.16, 18.79], [-4.47, 5.98, 18.54], [-1.13, 2.21, 18.41], [1.22, 5.7, 19.14], [4.44, 1.99, 19.48], [-3.59, 4.87, 19.34], [9.18, 3.39, 19.16], [5.72, 2.72, 20.11], [2.75, 5.93, 19.62], [1.04, 1.57, 19.8], [-2.24, 5.5, 19.96], [0.35, 5.66, 20.49], [3.52, 1.3, 20.6], [5.1, 6.54, 20.54], [8.3, 2.79, 20.35], [-4.8, 5.98, 2.13], [0.65, 1.24, 2.19], [-0.72, 3.59, 2.19], [-2.09, 5.94, 2.21], [3.36, 1.26, 2.13], [2.02, 3.62, 2.17], [0.65, 5.97, 2.13], [-0.72, 8.31, 2.22], [4.71, 3.61, 2.12], [3.35, 5.96, 2.14], [2.01, 8.32, 2.11], [7.44, 3.62, 2.11], [6.07, 5.95, 2.16], [-3.42, 5.18, 4.38], [-4.78, 7.52, 4.36], [0.67, 2.82, 4.38], [-0.7, 5.17, 4.37], [-2.05, 7.53, 4.4], [3.38, 2.82, 4.36], [2.04, 5.18, 4.37], [0.67, 7.52, 4.37], [6.1, 2.82, 4.38], [4.74, 5.16, 4.38], [3.39, 7.51, 4.38], [8.82, 2.82, 4.36], [-2.06, 2.81, 4.36], [-2.04, 4.38, 6.6], [-3.38, 6.74, 6.6], [2.06, 2.05, 6.57], [0.68, 4.38, 6.56], [-0.66, 6.75, 6.6], [4.76, 2.04, 6.6], [3.4, 4.4, 6.61], [2.04, 6.74, 6.59], [7.47, 2.05, 6.59], [6.12, 4.4, 6.6], [4.76, 6.74, 6.6], [-6.11, 6.74, 6.58], [-0.68, 2.04, 6.6], [-0.66, 3.62, 8.78], [-2.03, 5.97, 8.83], [3.45, 1.28, 8.81], [2.1, 3.64, 8.81], [0.73, 5.95, 8.77], [-0.66, 8.31, 8.81], [4.8, 3.61, 8.86], [3.44, 5.95, 8.89], [2.09, 8.31, 8.78], [7.51, 3.62, 8.81], [6.16, 5.96, 8.86], [-4.74, 5.96, 8.76], [0.73, 1.27, 8.73], [0.74, 2.86, 10.9], [-0.66, 5.2, 10.93], [-2.0, 7.56, 11.02], [3.44, 2.86, 10.98], [2.02, 5.2, 11.03], [0.68, 7.5, 10.88], [6.23, 2.8, 11.0], [4.88, 5.17, 11.03], [3.45, 7.58, 11.03], [8.94, 2.9, 10.93], [-1.92, 2.85, 11.06], [-3.39, 5.24, 10.97], [2.08, 0.52, 10.88], [1.14, 8.64, 12.92]]}, "notes_on_the_results": {"doubts": ["For Ru as an interstitial, or on a site beside an interstitial Ir atom, at the interface: at its highest point in either direction the two sides have sheared by 0.4 Å, which one defect couldn't do to a wide interface, so that barrier may depend on the cell's width.", "For Ru as an interstitial, or on a site beside an interstitial Ir atom, at the interface: the final single point at its highest point along [-101] is magnetic, which lowers it by 0.11 eV in r²SCAN, and it wasn't relaxed in that state.", "For Ru as an interstitial, or on a site beside an interstitial Ir atom, at the interface: the final single point at its highest point along [1-21] is magnetic, which lowers it by 0.11 eV in r²SCAN, and it wasn't relaxed in that state.", "For Ru in place of Ir, with one Ir vacancy, in the perfect crystal: the final single point at its highest point in any direction is magnetic, which lowers it by 0.11 eV in r²SCAN, and it wasn't relaxed in that state."]}, "run_times": ["search for forms and paths on the learned potential PET-MAD, 47 runs (107 to 147 atoms): 2 to 4,686 s each on 8 vCPUs (AMD EPYC, Intel Xeon).", "search for forms and paths on the learned potential PET-MAD, 3 runs (145 to 147 atoms): 106 to 9,876 s each on 16 vCPUs (AMD EPYC).", "force constants on the learned potential PET-MAD, from which DFT's optimiser starts, 42 runs (145 to 147 atoms): 46 to 317 s each on 8 vCPUs (AMD EPYC, Intel Xeon).", "r²SCAN relaxations of forms, paths and saddles in the DFT code, 54 runs (145 to 147 atoms): 17 to 437 s each on one H100.", "r²SCAN single point, with a search for lower electronic states, in the DFT code, 22 runs (107 to 147 atoms): 45 to 83 s each on one H100.", "PBEsol stresses of the perfect crystal, for its lattice, in the DFT code (1 atoms): 5 s on 16 vCPUs (AMD EPYC).", "PBEsol single point, with a search for lower electronic states, in the DFT code, 11 runs (107 to 147 atoms): 25 to 38 s each on one H100.", "RPBE stresses of the perfect crystal, for its lattice, in the DFT code (1 atoms): 5 s on 16 vCPUs (AMD EPYC).", "RPBE single point, with a search for lower electronic states, in the DFT code, 11 runs (107 to 147 atoms): 26 to 38 s each on one H100.", "r²SCAN single point, with a search for lower electronic states, in the DFT code, 2 runs (108 to 146 atoms): 48 to 49 s each on one H200.", "PBEsol single point, with a search for lower electronic states, in the DFT code, 2 runs (108 to 146 atoms): 22 s each on one H200.", "RPBE single point, with a search for lower electronic states, in the DFT code, 2 runs (108 to 146 atoms): 22 to 29 s each on one H200.", "r²SCAN relaxations of forms, paths and saddles in the DFT code, 7 runs (107 to 108 atoms): 342 to 1,075 s each on 8 vCPUs (AMD EPYC 9755, Intel Xeon).", "r²SCAN single point, with a search for lower electronic states, in the DFT code (108 atoms): 365 s on 16 vCPUs (AMD EPYC)."]}